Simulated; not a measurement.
{"formula": "La2Fe", "space_group": "Pnma", "property": "altermagnetism and spin splitting", "method": {"name": "r²SCAN", "program": "dft", "known_error": "Its classing of a given order agreed with a second analysis for all 137 antiferromagnets in our tests, so it is as sure as the calculated order and structure."}, "notes": ["These values belong to the calculated collinear order, which may well not be the real one, and another order would have others.", "The remaining notes are on the crystal's structure and ground state.", "r²SCAN puts the magnetic metals Cr, Fe and Co too low in energy beside many of their compounds, so one that has been made can seem unstable, most of all where that element is among its competing phases.", "r²SCAN can give a metal moments that are too large, or that the real one lacks, and can choose the wrong order."], "structure": {"cell": {"a": 7.543, "b": 5.175, "c": 8.672}, "sites": [["La", "4c", 0.0289, 0.25, 0.1644], ["La", "4c", 0.1317, 0.25, 0.6026], ["Fe", "4c", 0.2556, 0.25, 0.9088]], "relaxed_in": "r²SCAN", "starting_structure": "a calculated one from the Alexandria database"}, "values": {"is_altermagnet": false, "largest_spin_moment_within_a_sphere_μB": 2.61, "best_other_order_less_best_altermagnet_meV_per_magnetic_atom": -11}, "ground_state": {"method": "r²SCAN", "program": "dft", "energy_above_hull_meV_per_atom": 205, "magnetic_order": "antiferromagnetic"}, "notes_on_the_results": {"notes": ["In the calculated order, spins are opposed in all of the Fe–Fe pairs at 4.67 Å and in all at 4.77 Å. The real crystal's pattern can be another.", "It isn't an altermagnet, since an inversion takes one spin's atoms to the other's, which makes the two spins' bands the same at every k-point. Of the orders that were searched, the best altermagnet lies 11 meV per Fe higher. That compares the best order of each sort on the structure and k-points of the search's rougher runs, and so leaves out what each gains by relaxing."]}}